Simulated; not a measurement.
{"formula": "Cr3MoSe8", "space_group": "Pm", "property": "magnetic moments under pressure", "method": {"name": "r²SCAN+rVV10, from cells of slightly less and more volume with the shape and atoms relaxed, at 0 K", "program": "dft", "known_error": "In our tests of r²SCAN on three strongly magnetic metals, the net moment's fall with pressure was within 12% of the measured one in two of them, but three times too small in YFe₂, and in 29 crystals whose d ln m/d ln V was 1 or more, another meta-GGA found no magnetic order in half, and typically differed by a factor of two in the rest."}, "notes": ["Its molecules, chains or layers are only weakly bound to one another, so the modulus, and any slope per GPa, is rough.", "The remaining notes are on the crystal's structure and ground state.", "r²SCAN+rVV10 can give a metal moments that are too large, or that the real one lacks, and can choose the wrong order."], "caution": "The crystal's structure or ground state is in some doubt; see the notes after the results.", "values": {"log_moment_slope_with_log_volume": 0.65, "hydrostatic_bulk_modulus_GPa": 32.8}, "structure": {"cell": {"a": 5.705, "b": 3.318, "c": 12.985, "beta": 98.38}, "sites": [["Cr", "1a", 0, 0, 0], ["Cr", "1a", 0.5044, 0, 0.5003], ["Cr", "1b", 0.5001, 0.5, 0.0004], ["Mo", "1b", 0.9982, 0.5, 0.5002], ["Se", "1a", 0.1307, 0, 0.3745], ["Se", "1a", 0.2142, 0, 0.6262], ["Se", "1a", 0.6256, 0, 0.8785], ["Se", "1a", 0.7067, 0, 0.1226], ["Se", "1b", 0.1255, 0.5, 0.878], ["Se", "1b", 0.2059, 0.5, 0.122], ["Se", "1b", 0.6175, 0.5, 0.3761], ["Se", "1b", 0.7, 0.5, 0.6246]], "relaxed_in": "r²SCAN+rVV10", "starting_structure": "a guess, made by putting other elements into another crystal's structure, and relaxing or resizing it with learned potentials"}, "ground_state": {"method": "r²SCAN+rVV10", "program": "dft", "energy_above_hull_meV_per_atom": 129, "magnetic_order": "antiferromagnetic"}, "notes_on_the_results": {"notes": ["With 2% less and more volume (steps of 0.02 in ln V), and the shape and atoms relaxed, in the same magnetic order, the pressure changes by +0.72 and −0.59 GPa, which is a bulk modulus of 32.8 GPa. Each 1% of volume changes a by 0.13%, b by 0.14% and c by 0.72%, and the angles too.", "The integral of the spin density's size, which is 0.71 μB per atom, changes by −1.38% when squeezed and by +1.24% when stretched, so d ln m/d ln V is 0.65.", "The remaining notes are on the crystal's structure and ground state.", "The crystal's relaxation moved far from the starting structure.", "Another structure of this formula, one built by analogy in space group P-6m2, lies 5 meV per atom below the crystal.", "The ground state's bands, in r²SCAN+rVV10, touch or overlap only slightly, and that functional can close a real gap."]}, "run_times": {"this_property": ["r²SCAN+rVV10 relaxation in a fixed cell, 9 runs (24 atoms, 192 k-points, spin-polarised): from 3.2 min (2 steps) to 5.2 min (6 steps) on 16 vCPUs (AMD EPYC), summing to 39 min."]}}